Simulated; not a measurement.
{"formula": "Ca7MgZn2", "space_group": "I4/mmm", "property": "magnetic ground state among collinear orders", "method": {"name": "r²SCAN", "program": "dft", "known_error": "On metals with no moment on V to Ni or in an f shell in our tests, it told rightly whether a magnet has a net moment or is an antiferromagnet in 4 of 7, gave moments to 7 of 18 that have no magnetic order, and made weak magnets' moments several times too large. Its competing phases and elements may have used any of our builds. Put on one zero, their energies agreed within 0.13 meV per atom in nine of ten, but about one magnetic run in fifty ended in another state."}, "notes": ["The moments are spins alone, and a site's is that within a sphere whose radius is about 0.4 of its atom's shortest bond.", "A label such as Ca1 counts that element's sites, in the structure's order.", "r²SCAN can give a metal moments that are too large, or that the real one lacks, and can choose the wrong order."], "caution": "Some of these results are doubtful; see the notes after them.", "values": {"magnetic_order": "ferromagnetic", "kind_of_order_is_decided_in_this_method": false, "net_moment_μB_per_formula_unit": 2.62, "magnetisation_T": 0.089, "site_moments_μB": {"Ca1": 0.03, "Ca2": 0.12, "Ca3": 0.08, "Mg": 0.13, "Zn": 0.26}, "spin_polarisation_at_fermi_level_percent": -9, "list_of_orders": [{"order": "parallel spins", "energy_meV_per_magnetic_atom": 0}, {"order": "spins opposed in none of the Zn–Zn pairs at 5.20 Å, all at 5.31 Å and none at 8.79 Å", "energy_meV_per_magnetic_atom": 13.7}, {"order": "spins opposed in none of the Zn–Zn pairs at 5.20 Å, none at 5.31 Å and all at 8.79 Å", "energy_meV_per_magnetic_atom": 37}, {"order": "spins opposed in half of the Zn–Zn pairs at 5.20 Å, half at 5.31 Å and all at 8.79 Å", "energy_meV_per_magnetic_atom": 57}]}, "structure": {"cell": {"a": 5.202, "c": 25.25}, "sites": [["Ca", "2a", 0, 0, 0], ["Ca", "4d", 0, 0.5, 0.25], ["Ca", "8g", 0, 0.5, 0.1079], ["Mg", "2b", 0, 0, 0.5], ["Zn", "4e", 0, 0, 0.1743]], "relaxed_in": "r²SCAN", "starting_structure": "a calculated one from the Alexandria database"}, "ground_state": {"method": "r²SCAN", "program": "dft", "energy_above_hull_meV_per_atom": 84}, "notes_on_the_results": {"notes": ["By their coarse meshes of k-points, the list's energies can be several meV off.", "The polarisation is averaged over about 0.1 eV, and is negative since it favours the minority spin.", "The magnetic order is undecided, since the lowest states are too close to rank with confidence. One of them has opposed spins and no net moment, and the values are for another.", "This is the lowest state found from nine collinear starts. The list's distances and energies, per Zn, are from rougher runs with fewer k-points, on the structure relaxed from parallel spins. With the two compared states relaxed and with the full k-points, the best other state lies 1.9 meV per Zn higher. Most of the moment lies outside the spheres of the atoms that count as magnetic, so these energies aren't couplings between those atoms' spins. The list leaves out the state without moments, which lies at +70."]}}